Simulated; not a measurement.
{"formula": "Y6RhO12", "space_group": "R-3", "property": "lattice thermal conductivity", "of": {"temperature_K": 300}, "method": {"name": "the phonons' Boltzmann equation with three-phonon, four-phonon and isotope scattering but none by spins, and wave-like tunnelling between branches, on forces from r²SCAN", "program": "The DFT code, phono3py 4.13 and FourPhonon 1.3, with our own scripts for the force constants", "known_error": "In our test of r²SCAN near 300 K on 44 crystals that are bonded in three dimensions, it lay typically 13% above single crystals' measured values and 50% above polycrystals', and one in ten was off by a factor of 2. None of those was a metal or a magnet, or held hydrogen."}, "notes": ["The crystal is taken as perfectly ordered, and any mixing of its elements on one kind of site, as in a solid solution, would usually lower the conductivity, and greatly if their masses differ widely.", "The conductivity is a mean over directions, for the perfect lattice as it is at 0 K, whether or not that survives to this temperature.", "The force constants were fitted to the forces in 38 randomly displaced supercells, with Born charges found by perturbation theory with PBEsol+U, on the crystal as relaxed in that, with a U of 3.5 eV on Rh.", "The strongest bonds set the cubic forces' share, which says little of a loosely held atom.", "The carriers' medians are weighted by the heat that each mode carries, and that of the free path needn't be the product of the other two. These medians follow whichever modes still carry the heat, so more scattering can raise them.", "Branches are counted from the lowest at each wavevector.", "The phonons' mesh has 375 wavevectors, and a listed mode's share of the heat is that of all its equivalent wavevectors together. The modes nearest Γ also stand for the longer waves that the mesh misses, so their shares, and those of the lowest frequencies, depend on the mesh.", "Tunnelling between branches is in the conductivity, and is left out of the shares of the heat and of the medians.", "An element's sites are numbered in the order in which the structure lists them.", "The heat capacity and the diffusivity too are the vibrations' alone.", "Wavevectors q are in the reciprocal axes of the conventional cell.", "The remaining notes are on the crystal's structure and ground state.", "r²SCAN can choose the wrong magnetic order, or give one to a crystal that really has none."], "caution": "The crystal's structure or ground state is in some doubt; see the notes after the results.", "values": {"conductivity_W_per_m_K": 4.2, "conductivity_by_axis_W_per_m_K": {"a": 3.8, "b": 3.8, "c": 5.0}, "isotopically_pure_conductivity_W_per_m_K": 4.2, "conductivity_in_100_nm_grains_W_per_m_K": 2.9, "conductivity_by_axis_within_one_100_nm_grain_W_per_m_K": {"a": 2.7, "b": 2.7, "c": 3.4}, "frequency_below_which_heat_is_carried_in_100_nm_grains_cm-1": {"50%": 75, "90%": 220}, "percent_of_heat_by_the_lowest_three_branches_in_100_nm_grains": 71, "lattice_thermal_diffusivity_mm2_per_s": 1.7, "isochoric_heat_capacity_MJ_per_m3_K": 2.46, "heat_carriers": {"median_free_path_nm": 40, "median_speed_km_per_s": 3.4, "median_lifetime_ps": 9.1, "percent_of_heat_capacity_that_carries_half_the_heat": 0.48}, "frequency_below_which_heat_is_carried_cm-1": {"50%": 61, "90%": 158}, "percent_of_heat_by_frequency_cm-1": {"0 to 50": 34, "50 to 100": 45, "100 to 150": 10, "150 to 200": 3, "200 to 250": 2, "250 to 300": 1, "over 300": 5}, "percent_of_heat_by_branch": {"1": 20, "2": 37, "3": 23, "4": 2, "5": 1, "6": 1, "7 to 57": 16}, "modes_that_carry_the_most_heat": [{"branch": 2, "at": "q = (1/5, 0, 0)", "equivalent_wavevectors": 6, "frequency_cm-1": 30, "speed_km_per_s": 3.6, "lifetime_ps": 69, "percent_of_heat": 11.7}, {"branch": 3, "at": "q = (0, 1/5, 1/5)", "equivalent_wavevectors": 6, "frequency_cm-1": 71, "speed_km_per_s": 6.4, "lifetime_ps": 12, "percent_of_heat": 5.4}, {"branch": 3, "at": "q = (1/5, 0, 0)", "equivalent_wavevectors": 6, "frequency_cm-1": 52, "speed_km_per_s": 6.3, "lifetime_ps": 9.1, "percent_of_heat": 4.7}, {"branch": 3, "at": "q = (0, 0, 1/5)", "equivalent_wavevectors": 2, "frequency_cm-1": 48, "speed_km_per_s": 6.6, "lifetime_ps": 23, "percent_of_heat": 4.1}, {"branch": 3, "at": "q = (1/5, 0, 1/5)", "equivalent_wavevectors": 6, "frequency_cm-1": 69, "speed_km_per_s": 6.0, "lifetime_ps": 8.1, "percent_of_heat": 3.2}, {"branch": 1, "at": "q = (0, 0, 1/5)", "equivalent_wavevectors": 2, "frequency_cm-1": 26, "speed_km_per_s": 3.6, "lifetime_ps": 51, "percent_of_heat": 2.8}, {"branch": 2, "at": "q = (0, 0, 1/5)", "equivalent_wavevectors": 2, "frequency_cm-1": 26, "speed_km_per_s": 3.6, "lifetime_ps": 51, "percent_of_heat": 2.8}, {"branch": 1, "at": "q = (1/5, 0, 1/5)", "equivalent_wavevectors": 6, "frequency_cm-1": 38, "speed_km_per_s": 3.5, "lifetime_ps": 21, "percent_of_heat": 2.8}], "heat_capacity_weighted_anharmonic_linewidth_percent_of_frequency": 2.6, "cubic_forces_at_classical_thermal_displacements_percent_of_harmonic": 15, "four_phonon_percent_of_heat_carrying_phonons_scattering": 8, "tunnelling_percent_of_conductivity": 12}, "structure": {"cell": {"a": 9.731, "c": 9.332}, "sites": [["Y", "18f", 0.0438, 0.2559, 0.6445], ["Rh", "3a", 0, 0, 0], ["O", "18f", 0.0331, 0.2243, 0.4013], ["O", "18f", 0.0426, 0.1868, 0.8892]], "relaxed_in": "r²SCAN", "starting_structure": "a calculated one from the Alexandria database"}, "ground_state": {"method": "r²SCAN", "program": "dft", "energy_above_hull_meV_per_atom": 30, "magnetic_order": "antiferromagnetic"}, "notes_on_the_results": {"notes": ["The forces are those of the antiferromagnetic state that was calculated, at 0 K. Its spins then have less symmetry than the crystal, so the fit averages the force constants over their domains, and misses the harmonic forces by 0.4%. Heat that the spins carry is left out, and so is their scattering of phonons. That scattering would lower the lattice's part, above all where the spins are disordered. In our test at 300 K, MnF₂, MnO and MnTe, and NiO and Fe₂O₃ with a U, came out at 0.7 to 1.4 times their measured conductivities, but Cr₂O₃ at 3.4 times.", "The conductivity would be 8% higher without four-phonon scattering, and unchanged in the relaxation-time approximation.", "Our own correction for the longest sound waves, which phono3py's mesh samples poorly, gives 16% of the conductivity.", "The grains' walls are taken to scatter every phonon. The conductivity in grains includes 0.50 W/(m K) of tunnelling, which was calculated again with the walls' scattering added to the modes' widths. The values by axis within one grain include tunnelling.", "Tunnelling isn't calculated again for the mean values without four-phonon scattering and with one isotope of each element, but is held at 0.50 W/(m K).", "By the fitted force constants, the lowest optical mode at Γ is 113 cm⁻¹, with 87% of its kinetic energy on Y and 13% on O; and the lowest mode of the waves that double the cell, at q = (0, 1/2, 1), is 70 cm⁻¹, with 76% of its kinetic energy on Y and 24% on O (14% on O2). A mode can be low because its atoms are heavy, so these shares needn't show which atom is held most loosely.", "A separate calculation of its harmonic spectrum, by frozen waves, found no imaginary mode at its own wavevectors.", "The remaining notes are on the crystal's structure and ground state.", "Without a U, the gap in r²SCAN of a compound with moments on an open d shell can be several times too narrow.", "The ground state leaves out spin–orbit coupling, which is strong on Rh, and can change or remove the moments, and with them the order and any gap."]}, "run_times": {"this_property": ["Drawing of randomly displaced supercells: 4 s on 4 vCPUs (AMD EPYC).", "r²SCAN single point, 42 runs (spin-polarised): from 48 s (114 atoms, 6 k-points) to 6.1 min (190 atoms, 2×2×2 k-mesh) on 16 vCPUs, summing to 73 min.", "PBEsol+U single point, 8 runs (38 atoms, spin-polarised): from 15 s (24 k-points) to 41 s (96 k-points) on 16 vCPUs, summing to 3.0 min.", "PBEsol+U search for the lowest filling of the orbitals (38 atoms, 9 k-points, spin-polarised, light settings): 17 s on 4 vCPUs (AMD EPYC).", "PBEsol+U relaxation (38 atoms, 40 k-points, spin-polarised, 5 steps): 43 s on 16 vCPUs (AMD EPYC).", "PBEsol+U single point with band energies, 3 runs (38 atoms, 100 k-points, spin-polarised): from 42 s (bands at 30 k-points) to 1.9 min (bands at 171 k-points) on 16 vCPUs (AMD EPYC), summing to 4.2 min.", "PBEsol+U DFPT permittivity and Born charges with their ground state (38 atoms, 100 k-points, further k-points of its own for the field's response, spin-polarised): 8.3 min on 16 vCPUs (AMD EPYC).", "phono3py and FourPhonon, phonon Boltzmann transport with three-phonon scattering and randomly sampled four-phonon processes, after a fit of force constants to given forces (19 atoms, 375 three-phonon q-points): 3.4 min on 16 vCPUs (AMD EPYC).", "Together these used 25 vCPU-hours."]}}